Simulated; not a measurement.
{"series": "Ions by the loss of X from GeIX, in the gas", "what_changes": "the ligand X", "about": "These values are gathered from the members' own records, and the series may have further members that aren't given here. A pair of members is compared in the methods that have both. The methods disagree on it if two put it in opposite orders, each by more than any stated margin, and it's otherwise too close to tell if one is within that margin. Signs are counted likewise. A percentage is null where the mean size is within the margin. Agreement between methods doesn't show that they're right.", "quantities": [{"quantity": "the threshold at 0 K of dissociative attachment, with the electron on what is lost, in eV", "methods_and_checks": ["A threshold is the least energy that an electron has to bring for the parts at rest, with no barrier or resonance calculated, and a negative one means that the step gives out energy. Single points in PySCF, in a triple-zeta basis with diffuse functions (quadruple zeta for CCSD(T)), on ωB97X-D3(BJ) structures, with a shared spin–orbit shift and, unless the value is vertical, zero-point energy. A member may never have been made. Each ion has the lowest form that any start reached. Other isomers weren't searched for, and may lie lower. Thresholds of attachment aren't checked against measurements."], "members": [{"member": "e⁻ + GeHI → GeI + H⁻ (X = H)", "ωB97M-V": 1.97, "PBE0-D3(BJ)": 2.05, "r²SCAN-D4": 1.99, "B2GP-PLYP-D3(BJ)": 2.15, "CCSD(T)": 2.03}, {"member": "e⁻ + GeMeI → GeI + CH3⁻ (X = Me)", "ωB97M-V": 2.58, "PBE0-D3(BJ)": 2.64, "r²SCAN-D4": 2.55, "B2GP-PLYP-D3(BJ)": 2.63, "CCSD(T)": 2.56}, {"member": "e⁻ + GeFI → GeI + F⁻ (X = F)", "ωB97M-V": 1.93, "PBE0-D3(BJ)": 1.92, "r²SCAN-D4": 1.99, "B2GP-PLYP-D3(BJ)": 1.89, "CCSD(T)": 1.92}, {"member": "e⁻ + GeClI → GeI + Cl⁻ (X = Cl)", "ωB97M-V": 0.35, "PBE0-D3(BJ)": 0.42, "r²SCAN-D4": 0.41, "B2GP-PLYP-D3(BJ)": 0.4, "CCSD(T)": 0.36}, {"member": "e⁻ + GeBrI → GeI + Br⁻ (X = Br)", "ωB97M-V": 0.04, "PBE0-D3(BJ)": 0.13, "r²SCAN-D4": 0.11, "B2GP-PLYP-D3(BJ)": 0.13, "CCSD(T)": 0.03}, {"member": "e⁻ + GeI2 → GeI + I⁻ (X = I)", "ωB97M-V": -0.37, "PBE0-D3(BJ)": -0.23, "r²SCAN-D4": -0.27, "B2GP-PLYP-D3(BJ)": -0.2, "CCSD(T)": -0.35}], "agreement": {"margin": 0.05, "all methods": {"on_each_member's_sign": {"agree": 5, "disagree": 0, "too_close_to_tell": 1}, "on_each_pair's_order": {"agree": 14, "disagree": 0, "too_close_to_tell": 1}}, "PBE0-D3(BJ) against ωB97M-V": {"on_each_member's_sign": {"agree": 5, "disagree": 0, "too_close_to_tell": 1}, "on_each_pair's_order": {"agree": 14, "disagree": 0, "too_close_to_tell": 1}, "mean_difference": 0.0717, "mean_absolute_difference_as_percent_of_the_mean_size": 6.2, "mean_absolute_difference_in_changes_between_members_as_percent_of_their_mean_size": 3.8}, "r²SCAN-D4 against ωB97M-V": {"on_each_member's_sign": {"agree": 5, "disagree": 0, "too_close_to_tell": 1}, "on_each_pair's_order": {"agree": 14, "disagree": 0, "too_close_to_tell": 1}, "mean_difference": 0.0467, "mean_absolute_difference_as_percent_of_the_mean_size": 4.7, "mean_absolute_difference_in_changes_between_members_as_percent_of_their_mean_size": 3.6}, "B2GP-PLYP-D3(BJ) against ωB97M-V": {"on_each_member's_sign": {"agree": 5, "disagree": 0, "too_close_to_tell": 1}, "on_each_pair's_order": {"agree": 14, "disagree": 0, "too_close_to_tell": 1}, "mean_difference": 0.0833, "mean_absolute_difference_as_percent_of_the_mean_size": 8.0, "mean_absolute_difference_in_changes_between_members_as_percent_of_their_mean_size": 6.8}, "CCSD(T) against ωB97M-V": {"on_each_member's_sign": {"agree": 5, "disagree": 0, "too_close_to_tell": 1}, "on_each_pair's_order": {"agree": 14, "disagree": 0, "too_close_to_tell": 1}, "mean_difference": 0.00833, "mean_absolute_difference_as_percent_of_the_mean_size": 1.8, "mean_absolute_difference_in_changes_between_members_as_percent_of_their_mean_size": 2.3}}}, {"quantity": "the threshold at 0 K of dissociative ionisation, in eV", "methods_and_checks": ["A threshold is the least energy that an electron has to bring for the parts at rest, with no barrier or resonance calculated, and a negative one means that the step gives out energy. Single points in PySCF, in a triple-zeta basis with diffuse functions (quadruple zeta for CCSD(T)), on ωB97X-D3(BJ) structures, with a shared spin–orbit shift and, unless the value is vertical, zero-point energy. A member may never have been made. Each ion has the lowest form that any start reached. Other isomers weren't searched for, and may lie lower. The check that follows covers only the members that are marked as within it. On 16 measured thresholds of dissociative ionisation (of halomethanes, three hydrides and three carbonyls), ωB97M-V is off by a mean of 0.25 eV (2.1%), which passes the limit of 3% that was set beforehand, as do its trends."], "members": [{"member": "e⁻ + GeHI → GeI⁺ + H + 2 e⁻ (X = H)", "ωB97M-V": 9.93, "PBE0-D3(BJ)": 9.89, "r²SCAN-D4": 9.96, "B2GP-PLYP-D3(BJ)": 9.8, "CCSD(T)": 9.93}, {"member": "e⁻ + GeMeI → GeI⁺ + CH3 + 2 e⁻ (X = Me)", "ωB97M-V": 9.83, "PBE0-D3(BJ)": 9.82, "r²SCAN-D4": 9.71, "B2GP-PLYP-D3(BJ)": 9.72, "CCSD(T)": 9.79}, {"member": "e⁻ + GeFI → GeI⁺ + F + 2 e⁻ (X = F)", "ωB97M-V": 12.47, "PBE0-D3(BJ)": 12.39, "r²SCAN-D4": 12.57, "B2GP-PLYP-D3(BJ)": 12.39, "CCSD(T)": 12.45}, {"member": "e⁻ + GeClI → GeI⁺ + Cl + 2 e⁻ (X = Cl)", "ωB97M-V": 11.14, "PBE0-D3(BJ)": 11.19, "r²SCAN-D4": 11.28, "B2GP-PLYP-D3(BJ)": 11.06, "CCSD(T)": 11.07}, {"member": "e⁻ + GeBrI → GeI⁺ + Br + 2 e⁻ (X = Br)", "ωB97M-V": 10.47, "PBE0-D3(BJ)": 10.64, "r²SCAN-D4": 10.73, "B2GP-PLYP-D3(BJ)": 10.51, "CCSD(T)": 10.47}, {"member": "e⁻ + GeI2 → GeI⁺ + I + 2 e⁻ (X = I)", "ωB97M-V": 9.76, "PBE0-D3(BJ)": 9.99, "r²SCAN-D4": 10.03, "B2GP-PLYP-D3(BJ)": 9.86, "CCSD(T)": 9.77}], "agreement": {"margin": 0.05, "all methods": {"on_each_member's_sign": {"agree": 6, "disagree": 0}, "on_each_pair's_order": {"agree": 13, "disagree": 2}}, "PBE0-D3(BJ) against ωB97M-V": {"on_each_member's_sign": {"agree": 6, "disagree": 0}, "on_each_pair's_order": {"agree": 13, "disagree": 2}, "mean_difference": 0.0533, "mean_absolute_difference_as_percent_of_the_mean_size": 0.9, "mean_absolute_difference_in_changes_between_members_as_percent_of_their_mean_size": 12.4}, "r²SCAN-D4 against ωB97M-V": {"on_each_member's_sign": {"agree": 6, "disagree": 0}, "on_each_pair's_order": {"agree": 13, "disagree": 2}, "mean_difference": 0.113, "mean_absolute_difference_as_percent_of_the_mean_size": 1.4, "mean_absolute_difference_in_changes_between_members_as_percent_of_their_mean_size": 14.9}, "B2GP-PLYP-D3(BJ) against ωB97M-V": {"on_each_member's_sign": {"agree": 6, "disagree": 0}, "on_each_pair's_order": {"agree": 13, "disagree": 2}, "mean_difference": -0.0433, "mean_absolute_difference_as_percent_of_the_mean_size": 0.8, "mean_absolute_difference_in_changes_between_members_as_percent_of_their_mean_size": 8.9}, "CCSD(T) against ωB97M-V": {"on_each_member's_sign": {"agree": 6, "disagree": 0}, "on_each_pair's_order": {"agree": 14, "disagree": 0, "too_close_to_tell": 1}, "mean_difference": -0.02, "mean_absolute_difference_as_percent_of_the_mean_size": 0.2, "mean_absolute_difference_in_changes_between_members_as_percent_of_their_mean_size": 3.0}}}, {"quantity": "the threshold at 0 K of dissociative attachment, with the electron on what remains, in eV", "methods_and_checks": ["A threshold is the least energy that an electron has to bring for the parts at rest, with no barrier or resonance calculated, and a negative one means that the step gives out energy. Single points in PySCF, in a triple-zeta basis with diffuse functions (quadruple zeta for CCSD(T)), on ωB97X-D3(BJ) structures, with a shared spin–orbit shift and, unless the value is vertical, zero-point energy. A member may never have been made. Each ion has the lowest form that any start reached. Other isomers weren't searched for, and may lie lower. Thresholds of attachment aren't checked against measurements."], "members": [{"member": "e⁻ + GeHI → GeI⁻ + H (X = H)", "ωB97M-V": 1.27, "PBE0-D3(BJ)": 1.11, "r²SCAN-D4": 1.08, "B2GP-PLYP-D3(BJ)": 1.22, "CCSD(T)": 1.22}, {"member": "e⁻ + GeMeI → GeI⁻ + CH3 (X = Me)", "ωB97M-V": 1.17, "PBE0-D3(BJ)": 1.04, "r²SCAN-D4": 0.83, "B2GP-PLYP-D3(BJ)": 1.14, "CCSD(T)": 1.09}, {"member": "e⁻ + GeFI → GeI⁻ + F (X = F)", "ωB97M-V": 3.81, "PBE0-D3(BJ)": 3.61, "r²SCAN-D4": 3.69, "B2GP-PLYP-D3(BJ)": 3.81, "CCSD(T)": 3.74}, {"member": "e⁻ + GeClI → GeI⁻ + Cl (X = Cl)", "ωB97M-V": 2.48, "PBE0-D3(BJ)": 2.42, "r²SCAN-D4": 2.39, "B2GP-PLYP-D3(BJ)": 2.48, "CCSD(T)": 2.36}, {"member": "e⁻ + GeBrI → GeI⁻ + Br (X = Br)", "ωB97M-V": 1.81, "PBE0-D3(BJ)": 1.87, "r²SCAN-D4": 1.85, "B2GP-PLYP-D3(BJ)": 1.92, "CCSD(T)": 1.76}, {"member": "e⁻ + GeI2 → GeI⁻ + I (X = I)", "ωB97M-V": 1.1, "PBE0-D3(BJ)": 1.22, "r²SCAN-D4": 1.14, "B2GP-PLYP-D3(BJ)": 1.28, "CCSD(T)": 1.07}], "agreement": {"margin": 0.05, "all methods": {"on_each_member's_sign": {"agree": 6, "disagree": 0}, "on_each_pair's_order": {"agree": 13, "disagree": 2}}, "PBE0-D3(BJ) against ωB97M-V": {"on_each_member's_sign": {"agree": 6, "disagree": 0}, "on_each_pair's_order": {"agree": 13, "disagree": 2}, "mean_difference": -0.0617, "mean_absolute_difference_as_percent_of_the_mean_size": 6.3, "mean_absolute_difference_in_changes_between_members_as_percent_of_their_mean_size": 12.9}, "r²SCAN-D4 against ωB97M-V": {"on_each_member's_sign": {"agree": 6, "disagree": 0}, "on_each_pair's_order": {"agree": 13, "disagree": 2}, "mean_difference": -0.11, "mean_absolute_difference_as_percent_of_the_mean_size": 7.0, "mean_absolute_difference_in_changes_between_members_as_percent_of_their_mean_size": 14.5}, "B2GP-PLYP-D3(BJ) against ωB97M-V": {"on_each_member's_sign": {"agree": 6, "disagree": 0}, "on_each_pair's_order": {"agree": 13, "disagree": 2}, "mean_difference": 0.035, "mean_absolute_difference_as_percent_of_the_mean_size": 3.2, "mean_absolute_difference_in_changes_between_members_as_percent_of_their_mean_size": 8.7}, "CCSD(T) against ωB97M-V": {"on_each_member's_sign": {"agree": 6, "disagree": 0}, "on_each_pair's_order": {"agree": 14, "disagree": 0, "too_close_to_tell": 1}, "mean_difference": -0.0667, "mean_absolute_difference_as_percent_of_the_mean_size": 3.4, "mean_absolute_difference_in_changes_between_members_as_percent_of_their_mean_size": 3.1}}}]}